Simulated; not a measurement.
{"formula": "Ta4Ir5Al", "space_group": "Pmmm", "property": "optical response and colour of a metal", "method": {"name": "r²SCAN", "program": "dft", "known_error": "In our tests on 21 metals, its reflectance near 633 nm missed the measured one by 4 percentage points in the median, but by 19 to 28 in copper, TiN and AuAl₂, and in an earlier test by 38 in VN."}, "notes": ["The spectrum is that of independent particles, without local fields or spin–orbit coupling. The free electrons' damping isn't calculated, but taken as 0.1 eV. The transitions between bands are smeared by 0.1 eV, and their lifetimes, which would smooth peaks and dips, are left out.", "A reflectance is a flat surface's at normal incidence, and the colour is that of its mirror reflection in daylight. They and ε are means over polarisations. The film is free-standing and has that mean ε, and the sunlight is AM1.5G. The sphere is far smaller than the wavelength, and a value for a range is a mean over photon energy. The dip is the lowest clear local minimum from 390 to 750 nm, and its place is only rough.", "The lowest plasmon is taken as the first energy at which ε₁ rises through zero with an ε₂ under 2, or under 5 if that zero is sharp. The strongest peak of energy loss can lie far higher. Over 8 eV ε₁ often grazes zero, so the plasmon can be many eV wide, and another zero could have counted. Its energy hasn't been tested against measurement."], "values": {"unscreened_plasma_energy_of_free_electrons_eV": 5.95, "least_unscreened_plasma_energy_over_polarisations_eV": 3.28, "polarisation_of_plasmon_and_onset": "along a", "lowest_plasmon_eV": 15.69, "interband_onset_eV": null, "reflectance_percent": {"450 nm": 53, "550 nm": 50, "633 nm": 48, "650 nm": 47}, "permittivity_at_633_nm": {"ε1": 11, "ε2": 19}, "dip_in_reflectance": {"wavelength_nm": 720, "reflectance_percent": 43}, "interband_ε2": {"0.5 eV": 57, "0.75 eV": 44, "1 eV": 26, "1.25 eV": 13, "1.5 eV": 12, "2 eV": 19, "3 eV": 23, "5 eV": 14}, "colour_CIELAB": {"L*": 76, "a*": -1, "b*": -3, "C*": 3}, "sunlight_absorbed_by_an_opaque_piece_percent": 40, "daylight_through_a_10_nm_film_percent": 20, "width_of_hyperbolic_range_eV": 0.0, "absorption_of_a_small_sphere_in_water_um2_per_um3": {"400 to 700 nm": 10, "700 to 1350 nm": 7.0}, "mean_interband_ε2_from_800_to_2500_nm": 28}, "structure": {"cell": {"a": 2.859, "b": 3.759, "c": 14.441}, "sites": [["Ta", "2q", 0, 0, 0.0996], ["Ta", "2q", 0, 0, 0.3035], ["Ir", "1f", 0.5, 0.5, 0], ["Ir", "2t", 0.5, 0.5, 0.2012], ["Ir", "2t", 0.5, 0.5, 0.4046], ["Al", "1c", 0, 0, 0.5]], "relaxed_in": "r²SCAN", "starting_structure": "a calculated one from the Alexandria database"}, "ground_state": {"method": "r²SCAN", "program": "dft", "energy_above_hull_meV_per_atom": 72, "magnetic_order": "none"}, "notes_on_the_results": {"notes": ["The free electrons' plasma energy is 5.95 eV (7.2 along a, 6.6 along b and 3.3 along c). The plasmon is given for light polarised along a, where the crystal conducts best. That polarisation's ε₁ first rises through zero at 1.61 eV, but with an ε₂ of 9.9 that is too damped to count as a plasmon. The lowest zero that is sharp, or has little loss, is the plasmon at 15.69 eV.", "Up to 8 eV, the mean ε₂ of the transitions between bands has a local peak of 23 at 2.9 eV. For light polarised along a, the ε₂ of the transitions between bands is already over 1 at 0.3 eV, the lowest energy that is looked at, so no onset is given. A clear window, in which it stays under 1 just above the plasmon, is looked for only where the plasmon lies under 5 eV.", "At 633 nm, depending on the polarisation, it reflects 46% along a, 44% along b and 53% along c, a contrast of 8 points by the unrounded values.", "Between 0.5 and 5 eV, a small sphere of it in water absorbs with its most prominent peak at 1.56 eV, where its cross-section for each volume is 13 μm² per μm³ and ε is −2.1 + 9.8i for the polarisation that absorbs most. By 5 eV that cross-section has risen further, to 38. The sphere's plasmon needs ε₁ near −3.5 and a small ε₂.", "From 2.97 eV to 4.95 eV, ε₁ is negative for one polarisation and positive for another, and that is the widest of several such stretches. But to count as hyperbolic it has to be larger in size than ε₂ in both, and no such range is 0.05 eV wide. Within that stretch it comes nearest at 3.96 eV, where ε is −2.1 + 15i along a, 5.6 + 15i along b and −4.1 + 15i along c."]}, "run_times": {"this_property": ["r²SCAN single point with independent-particle optics (10 atoms, 396 k-points, 198-point k-mesh for the optics, 168 bands, k·p interpolation between the k-points): 3.1 min on 4 vCPUs (Intel Xeon)."]}}